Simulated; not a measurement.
{"formula": "Zr3FeB7", "space_group": "Cmcm", "property": "electric field gradients and quadrupole couplings", "method": {"name": "r²SCAN", "program": "dft", "known_error": "In our tests on 74 crystals, none a known magnet or with a U, 83 quadrupole couplings lay typically 10% from the measured ones, but small ones can be far off, and in four salts with nearly degenerate d orbitals Fe's Mössbauer splittings were mostly 1.6 to 3 times too large."}, "notes": ["The gradients are for atoms at rest. Vzz is the tensor's principal value of largest size. A coupling is the size of eQVzz/h, for the isotope's tabulated quadrupole moment Q (Stone, IAEA, INDC(NDS)-0833, 2021). A site's number counts its element's sites in the structure's order.", "The gradients are those of the magnetic state, whose order, uneven filling of the orbitals or slight distortion can give a site a gradient or an asymmetry that the structure's symmetry forbids. Where it makes a site's atoms differ, the largest is given. An NQR line leaves out the hyperfine field of that order, which would split it.", "The remaining notes are on the crystal's structure and ground state.", "r²SCAN puts the magnetic metals Cr, Fe and Co too low in energy beside many of their compounds, so one that has been made can seem unstable, most of all where that element is among its competing phases.", "r²SCAN can give a metal moments that are too large, or that the real one lacks, and can choose the wrong order."], "caution": "Some of these results are doubtful; see the notes after them.", "structure": {"cell": {"a": 3.289, "b": 14.863, "c": 8.997}, "sites": [["Zr", "4c", 0, 0.2459, 0.25], ["Zr", "8f", 0, 0.1058, 0.5551], ["Fe", "4c", 0, 0.049, 0.25], ["B", "4c", 0, 0.4456, 0.25], ["B", "8f", 0, 0.2736, 0.5329], ["B", "8f", 0, 0.3688, 0.6519], ["B", "8f", 0, 0.4827, 0.5936]], "relaxed_in": "r²SCAN", "starting_structure": "a calculated one from the Alexandria database"}, "values": {"sites": {"Zr1": {"Vzz_1e21_V_per_m2": 2.7, "asymmetry": 0.64, "isotope": "91Zr", "quadrupole_coupling_size_MHz": 11.5, "highest_NQR_line_MHz": 3.22}, "Zr2": {"Vzz_1e21_V_per_m2": -1.65, "asymmetry": 0.16, "isotope": "91Zr", "quadrupole_coupling_size_MHz": 7.03, "highest_NQR_line_MHz": 2.1}, "Fe": {"Vzz_1e21_V_per_m2": -1.12, "asymmetry": 0.65}, "B1": {"Vzz_1e21_V_per_m2": -0.52, "asymmetry": 0.35, "Vzz_axis": "along c", "isotope": "11B", "quadrupole_coupling_size_MHz": 0.51, "highest_NQR_line_MHz": 0.26}, "B2": {"Vzz_1e21_V_per_m2": 0.32, "asymmetry": 0.88, "Vzz_axis": "along a", "isotope": "11B", "quadrupole_coupling_size_MHz": 0.315, "highest_NQR_line_MHz": 0.177}, "B3": {"Vzz_1e21_V_per_m2": 0.38, "asymmetry": 0.24, "Vzz_axis": "along a", "isotope": "11B", "quadrupole_coupling_size_MHz": 0.376, "highest_NQR_line_MHz": 0.19}, "B4": {"Vzz_1e21_V_per_m2": 0.26, "asymmetry": 0.4, "Vzz_axis": "along a", "isotope": "11B", "quadrupole_coupling_size_MHz": 0.251, "highest_NQR_line_MHz": 0.129}}}, "ground_state": {"method": "r²SCAN", "program": "dft", "energy_above_hull_meV_per_atom": 74, "magnetic_order": "antiferromagnetic"}, "notes_on_the_results": {"notes": ["By Löwdin's projections, B1's p orbital along the axis of Vzz holds 0.87 electrons, and the two across it 0.90 each on average; B2's p orbital along the axis of Vzz holds 0.82 electrons, and the two across it 0.90 each on average; B3's p orbital along the axis of Vzz holds 0.90 electrons, and the two across it 0.86 each on average. These counts move charge from anions to cations, so they compare only between sites with like neighbours, and to about 0.03 electron. In our tests an imbalance of under 0.2 electron followed the gradient poorly.", "At Zr1, Zr2 and Fe, a coarser mesh of k-points may change the gradient by up to a quarter, or by 0.04 × 10²¹ V/m² where it is small.", "Where the asymmetry is near 1, Vzz's sign and axis say little."]}, "run_times": {"this_property": ["r²SCAN single point with electric field gradients, 2 runs (44 atoms, spin-polarised): 69 s (120 k-points) and 90 s (224 k-points) on 16 vCPUs (AMD EPYC).", "r²SCAN single point (44 atoms, 224 k-points, spin-polarised): 2.3 min on 16 vCPUs (AMD EPYC).", "Together these used 79 vCPU-minutes."]}}